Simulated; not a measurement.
{"formula": "BaNiS2", "space_group": "P4/nmm", "property": "a calculation that gave no result", "of": {"calculation": "a swap", "settings": {"elements": "metals"}}, "method": {"name": "a swap, for the crystal as relaxed in r²SCAN", "program": "dft"}, "notes": ["The remaining notes are on the crystal's structure and ground state.", "Without a U, r²SCAN can turn an insulating sulfide or selenide with moments into a metal, as r²SCAN did GaV₄S₈ in our tests, though most such metals had no gap in HSE06 either.", "r²SCAN can give a metal moments that are too large, or that the real one lacks, and can choose the wrong order."], "caution": "The crystal's structure or ground state is in some doubt; see the notes after the results.", "structure": {"origin_choice": 2, "cell": {"a": 4.489, "c": 8.887}, "sites": [["Ba", "2c", 0.25, 0.25, 0.3044], ["Ni", "2c", 0.25, 0.25, 0.9168], ["S", "2a", 0.75, 0.25, 0], ["S", "2c", 0.25, 0.25, 0.6579]], "relaxed_in": "r²SCAN", "starting_structure": "a measured one from the Crystallography Open Database"}, "ground_state": {"method": "r²SCAN", "program": "dft", "energy_above_hull_meV_per_atom": 22, "magnetic_order": "antiferromagnetic"}, "notes_on_the_results": {"notes": ["The calculation didn't finish.", "The remaining notes are on the crystal's structure and ground state.", "In its magnetic order, a distortion strains the crystal by up to 0.3%, which is averaged out in the structure that is given."]}, "run_times": {"this_calculation": ["The learned potential PET-OMat, relaxations of a supercell with an antisite pair (64 atoms, 3 defect positions): 38 s on 16 vCPUs (AMD EPYC).", "r²SCAN relaxation in a fixed cell, 2 runs (64 atoms, 16 k-points, spin-polarised): 5.2 min (18 steps) and 9.4 min (28 steps) on 16 vCPUs (AMD EPYC).", "r²SCAN single point, 3 runs (spin-polarised): from 33 s (16 atoms, 500 k-points) to 78 s (64 atoms, 16 k-points) on 16 vCPUs (AMD EPYC), summing to 3.0 min.", "r²SCAN single point (16 atoms, 64 k-points, spin-polarised): 32 s on 4 vCPUs (AMD EPYC).", "r²SCAN relaxation in a fixed cell, with its SCF unconverged (64 atoms, 16 k-points, spin-polarised): 17 min on 16 vCPUs (AMD EPYC).", "r²SCAN relaxation in a fixed cell, unfinished (64 atoms, 16 k-points, spin-polarised): 5.0 h on 32 vCPUs (AMD EPYC).", "Together these used 169 vCPU-hours."]}}